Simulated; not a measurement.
{"formula": "La2Ir3GaAl4", "space_group": "P-4m2", "property": "electric field gradients and quadrupole couplings", "method": {"name": "r²SCAN", "program": "dft", "known_error": "These runs use's own PAW data, which differ from the ground state's."}, "notes": ["The gradients are for atoms at rest. Vzz is the tensor's principal value of largest size. A coupling is the size of eQVzz/h, for the isotope's tabulated quadrupole moment Q (Stone, IAEA, INDC(NDS)-0833, 2021). A site's number counts its element's sites in the structure's order.", "Spin–orbit coupling is left out, which can move the gradients at and beside Ir. In our tests it moved some heavy elements' by next to nothing, and Bi's in Bi₂Se₃ by over half.", "At La, Ga, Al1, Al2 and Al3, a coarser mesh of k-points may change the gradient by up to a quarter, or by 0.04 × 10²¹ V/m² where it is small."], "caution": "Some of these results are doubtful; see the notes after them.", "values": {"sites": {"La": {"Vzz_1e21_V_per_m2": 6.08, "asymmetry": 0.72, "isotope": "139La", "quadrupole_coupling_size_MHz": 30.3, "highest_NQR_line_MHz": 6.13}, "Ir1": {"Vzz_1e21_V_per_m2": -12.9, "asymmetry": 0.0, "Vzz_axis": "along c", "isotope": "191Ir", "quadrupole_coupling_size_MHz": 255, "highest_NQR_line_MHz": 128}, "Ir2": {"Vzz_1e21_V_per_m2": -16.1, "asymmetry": 0.14, "Vzz_axis": "along c (towards a neighbouring Al)", "isotope": "191Ir", "quadrupole_coupling_size_MHz": 319, "highest_NQR_line_MHz": 160}, "Ga": {"Vzz_1e21_V_per_m2": -5.33, "asymmetry": 0.0, "isotope": "69Ga", "quadrupole_coupling_size_MHz": 22.0, "highest_NQR_line_MHz": 11.0}, "Al1": {"Vzz_1e21_V_per_m2": -0.59, "asymmetry": 0.0, "isotope": "27Al", "quadrupole_coupling_size_MHz": 2.09, "highest_NQR_line_MHz": 0.628}, "Al2": {"Vzz_1e21_V_per_m2": -0.18, "asymmetry": 0.0, "isotope": "27Al", "quadrupole_coupling_size_MHz": 0.625, "highest_NQR_line_MHz": 0.188}, "Al3": {"Vzz_1e21_V_per_m2": 1.85, "asymmetry": 0.03, "isotope": "27Al", "quadrupole_coupling_size_MHz": 6.57, "highest_NQR_line_MHz": 1.97}}}, "structure": {"cell": {"a": 4.223, "c": 10.754}, "sites": [["La", "2g", 0, 0.5, 0.2509], ["Ir", "1a", 0, 0, 0], ["Ir", "2g", 0, 0.5, 0.6306], ["Ga", "1b", 0.5, 0.5, 0], ["Al", "1c", 0.5, 0.5, 0.5], ["Al", "1d", 0, 0, 0.5], ["Al", "2g", 0, 0.5, 0.8684]], "relaxed_in": "r²SCAN", "starting_structure": "a calculated one from the Alexandria database"}, "ground_state": {"method": "r²SCAN", "program": "dft", "energy_above_hull_meV_per_atom": 105, "magnetic_order": "none"}, "notes_on_the_results": {"notes": ["At Ir1, a coarser mesh of k-points changes the gradient by 5%.", "By Löwdin's projections in the DFT code, Ir1's d orbitals hold 8.18 electrons, and dxy + dx²−y² − (dxz + dyz)/2 − dz² is −0.08, with z along the axis of Vzz; Ir2's d orbitals hold 8.25 electrons, and dxy + dx²−y² − (dxz + dyz)/2 − dz² is +0.02, with z along the axis of Vzz. These counts move charge from anions to cations, so they compare only between sites with like neighbours, and to about 0.03 electron. A positive imbalance makes Vzz more positive, but uneven p orbitals, which aren't counted, often outweigh it.", "The gradient at Ir1 and Ir2 is less sure than the known error says."]}, "run_times": {"this_property": ["r²SCAN single point with electric field gradients (10 atoms, 2,000 k-points): 44 s on 4 vCPUs (AMD EPYC).", "r²SCAN single point with electric field gradients on a coarser k-mesh as a check (10 atoms, 968 k-points): 63 s on 4 vCPUs (Intel Xeon).", "r²SCAN single point (10 atoms, 432 k-points): 36 s on 4 vCPUs (Intel Xeon).", "Together these used 9.5 vCPU-minutes."]}}